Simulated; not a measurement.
{"formula": "Cd2Sn2Sb3As", "space_group": "C2", "property": "surface energy and work function", "of": {"face": "(1 0 0)", "terminations": ["2 Sb, with CdSn at 1.64 Å beneath it as cut", "CdSn, with SbAs at 1.52 Å beneath it as cut"]}, "method": {"name": "r²SCAN+rVV10 on a slab", "program": "dft", "known_error": "In our r²SCAN tests, work functions were 0.2 eV too low on average and up to 0.7 (37 faces of 16 crystals), and five elements' mean surface energies within 21% of measurement; compounds' are untested."}, "notes": ["The surface stress is rough: in our test on one face of a metal, it went from 0.8 to 1.9 N/m with the mesh and the thickness.", "The cut breaks 4.8 Cd–Sb (2.80 Å) and 4.8 Sn–Sb (2.81 Å) bonds per nm², for the two new faces together.", "The slab's two sides differ, so its energy and stress are their means, and any pair of numbers is in the order of the terminations.", "The slab is bare and stoichiometric. A learned potential (PET-OMat) chose its cut and starting positions, from which r²SCAN+rVV10 relaxed it, with its middle held. A reconstruction may have been missed, and no other thickness was tried.", "The values leave out spin–orbit coupling."], "caution": "Some of these results are doubtful; see the notes after them.", "values": {"mean_surface_energy_J_per_m2": 0.7, "work_function_eV": [5.03, 4.2], "mean_tensile_surface_stress_averaged_over_directions_N_per_m": 0.7, "outer_atoms_move_out_from_slab_middle_A": [{"Sb": {"least": -0.17, "greatest": 0.04}}, {"Cd": -0.65, "Sn": 0.07}]}, "structure": {"cell": {"a": 14.137, "b": 6.447, "c": 6.411, "beta": 116.45}, "sites": [["Cd", "4c", 0.1186, 0, 0.8557], ["Sn", "4c", 0.1219, 0.5242, 0.3823], ["Sb", "2a", 0, 0.2658, 0], ["Sb", "4c", 0.2497, 0.2648, 0.7544], ["As", "2b", 0, 0.7587, 0.5]], "relaxed_in": "r²SCAN+rVV10", "starting_structure": "a calculated one from the Open Quantum Materials Database", "slab": {"atoms": 16, "thickness_A": 12.7, "surface_cell": {"a": 6.41, "b": 6.45, "gamma": 90.0}}}, "ground_state": {"method": "r²SCAN+rVV10", "program": "dft", "energy_above_hull_meV_per_atom": 9, "magnetic_order": "none"}, "notes_on_the_results": {"notes": ["Relaxing forms new Sb–Sb bonds of 2.82 Å.", "It moves Cd atoms by up to 1.1 Å, so the values are of a face that has rearranged, and may no longer end as it was cut.", "Another cut of this face gives 0.59 J/m².", "The remaining notes are on the crystal's structure and ground state.", "The ground state's bands, in r²SCAN+rVV10, touch or overlap only slightly, and that functional can close a real gap."]}, "run_times": {"this_property": ["The learned potential PET-OMat, first guess at the structure, which DFT may not use (8 atoms): 10 s on 4 vCPUs (AMD EPYC).", "The learned potential PET-OMat, screening and relaxations of candidate slabs, 4 runs (at most 112 atoms): from 46 s (1 face) to 4.2 min (15 faces) on 16 vCPUs, summing to 6.9 min.", "r²SCAN+rVV10 relaxation in a fixed cell, 5 runs (cell with vacuum): from 91 s (16 atoms, 36 k-points, 6 steps) to 3.6 min (32 atoms, 18 k-points, 12 steps) on 16 vCPUs (AMD EPYC), summing to 12 min.", "r²SCAN+rVV10 single point, 9 runs: from 51 s (8 atoms, 756 k-points) to 2.0 min (16 atoms, 495 k-points) on 16 vCPUs (AMD EPYC), summing to 13 min.", "r²SCAN+rVV10 single point with band energies, 2 runs (cell with vacuum): 1.8 min (24 atoms, 42 k-points, bands at 17 k-points) and 2.2 min (32 atoms, 45 k-points, bands at 14 k-points) on 16 vCPUs (AMD EPYC).", "Together these used 9.5 vCPU-hours.", "These runs were for 5 cuts of its faces together."]}}